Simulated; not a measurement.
{"material": "P6₃/mmc MnSb(10-11) on P6₃/mmc Ru(10-10)", "family": "joints between two conductors", "design": {"substrate": "Ru", "film": "MnSb", "fit": 1}, "method": "One abrupt interface between two stoichiometric slabs in vacuum, at 0 K, with the film strained to the substrate. Indices are on the axes of each space group's standard setting. Each crystal was relaxed beforehand in r²SCAN+rVV10 in VASP. The learned potential PET-MAD ranked its faces and endings, and with D3 chose the arrangement, and but for magnetic metals and some other magnets set the film's thinning and inner displacements and each slab's far face, which DFT holds as they are. r²SCAN+rVV10 in our DFT code (PAW, 480 eV, dipole correction) relaxed up to 6 Å on each side of the interface, and the same atoms of each slab alone, for up to three pairs of endings. The values are those of the pair with the highest work of separation less the cost of its two cuts, which is the potential's less what the bare slabs gain in DFT.", "check_against_measurements": {"summary": "The works were compared with published values for 30 pairs. The 6 pairs of solid elements, whose values rest on estimated surface energies, were 0.27 J/m² off (root mean square), but the 24 of a metal on a carbide, nitride or boride, mostly measured as liquid drops and then raised by 28% (the median by which the solid metals' calculated surface energies exceed their liquids' measured surface tensions), were 1.3 J/m² too high on average, and their differences hardly beat predicting none (1.15 against 1.26 J/m²). The work functions of 41 faces, nearly all of elements, were 0.31 eV off, and 0.11 eV too low on average. Works between other compounds, and the distance, are unchecked. About a fifth of the library was added after this comparison: most of its magnets, ordered alloys and semimetals, every crystal of over 24 atoms, and those with Pr, Nd or a noble gas.", "properties": {"work of separation": {"bar": "missed, with an error in a change of 1.18 J/m², against a bar of 0.45 and 1.44 for predicting no change", "least_change_taken_as_resolved": "1.45 J/m²"}, "contact potential": {"bar": "missed, with an error in a change of 0.41 eV, against a bar of 0.30 and 0.82 for predicting no change", "least_change_taken_as_resolved": "0.45 eV"}}}, "warnings": ["r²SCAN often makes a magnetic metal's moments too large, as it may MnSb's.", "Nothing tests how far the two crystals would react in time, or whether this interface could be grown. Other faces, endings or oxygen contents can give very different values."], "substrate": {"formula": "Ru", "space_group": "P6_3/mmc", "lattice_lengths_A": [2.699, 2.699, 4.267], "face": "(10-10)", "cells_in_the_ending": 1, "outer_planes_before_relaxing": "Ru, Ru at 0.8 Å, Ru at 2.3 Å", "bare_work_function_eV": 4.87}, "film": {"formula": "MnSb", "space_group": "P6_3/mmc", "lattice_lengths_A": [4.125, 4.125, 5.763], "face": "(10-11)", "cells_in_the_ending": 1, "outer_planes_before_relaxing": "Mn, MnSb at 1.4 Å, Sb at 1.8 Å", "on_the_relaxed_bare_face": "each element's outermost atom lies at a depth of 0.0 Å for Mn and 0.9 Å for Sb", "note": "The lattice lengths are the unstrained crystal's, and the bare levels the strained film's.", "bare_work_function_eV": 3.58}, "fit": "2 cells of MnSb(10-11) on 5 of Ru(10-10), with [1-210] along [0001], in 57.6 Å² and 82 atoms; the film is strained by +3.5% and −0.5% in the plane and −1.6% along its normal", "values": {"work_of_separation_J_per_m2": 3.34, "shortest_distance_across_A": 2.34, "contact_potential_eV": -1.3}, "standard_errors": {}, "definitions": {"work_of_separation_J_per_m2": "The energy to part the interface into two relaxed slabs, with the film still strained.", "shortest_distance_across_A": "The shortest distance between an atom of the substrate and one of the film.", "contact_potential_eV": "The film's work function less the substrate's, on the bare faces that join."}, "search": ["the learned potential PET-MAD, with D3's dispersion, relaxed 32 placings of 2 pairs of endings, and has a work of separation of 4.60 J/m² for this one", "Ru ends, before relaxing and in one cell of its face, in Ru, Ru at 0.8 Å, Ru at 2.3 Å", "MnSb ends, before relaxing and in one cell of its face, in Mn, MnSb at 1.4 Å, Sb at 1.8 Å", "the potential has no spin, and was given V in place of Mn", "in the search, magnetic MnSb kept its bulk's structure throughout"], "other_endings": ["in the same DFT with MnSb ending in MnSb, Sb at 0.5 Å, Mn at 1.8 Å, which ranks 0.12 J/m² behind: contact potential −0.13 eV and work of separation 3.28 J/m², with a bare work function of 4.74 eV for MnSb and Sb–Ru nearest across (its joined cell's furthest atom, of Sb, moved 0.63 Å)"], "bonding": "shortest distance across 2.34 Å (Mn–Ru, the film's atom first); contacts within 1.17 times their covalent radii and 0.7 Å of both atoms' shortest: Mn–Ru 20.8 per nm² at 2.34–2.84 Å, Sb–Ru 13.9 per nm² at 2.69–3.17 Å", "magnetism": ["bulk MnSb is ferromagnetic, with 3.8 µB on Mn and 3.7 µB for each formula unit, which came lowest from 6 collinear starts in VASP's r²SCAN before it was relaxed, by 80 meV for each magnetic atom; longer and non-collinear orders weren't tried, and the real crystal's may differ", "in our DFT code's spheres, which differ from VASP's, its magnetic atoms nearest the interface have 3.1 to 3.8 µB on Mn, against 3.9 to 4.2 µB on Mn at the bare face; inside the slab they have 3.8 µB on Mn", "with spins started as in the bulk, the joined cell has 55.3 µB, and its parts 60.8"], "moments_of_the_structures_atoms_bohr_magnetons": [-0.0, 0.02, -0.0, 0.01, 0.01, -0.01, 0.01, -0.08, -0.13, -0.08, 0.07, -0.0, -0.01, -0.0, 0.02, 0.0, -0.01, -0.09, -0.05, -0.35, -0.45, -0.05, 0.0, 0.02, 0.0, -0.01, 0.01, -0.05, -0.06, 0.24, -0.44, -0.03, -0.05, -0.0, -0.0, 0.02, -0.03, -0.1, -0.19, -0.17, 0.05, 0.01, 0.0, -0.01, 0.01, 0.03, -0.0, -0.1, -0.28, -0.04, -0.26, 4.02, -0.23, 3.82, -0.2, 3.82, -0.16, 3.83, -0.16, 3.72, -0.16, 4.07, -0.14, 3.6, -0.07, 3.13, -0.24, 4.03, -0.22, 3.82, -0.19, 3.8, -0.18, 3.85, -0.16, 3.97, -0.17, 3.92, -0.1, 3.83, -0.09, 3.3], "structure": {"cell_A": [[0.0, 4.267, 0.0], [-13.496, 0.0, 0.0], [0.0, 0.0, 35.84]], "symbols": "Ru Ru Ru Ru Ru Ru Ru Ru Ru Ru Ru Ru Ru Ru Ru Ru Ru Ru Ru Ru Ru Ru Ru Ru Ru Ru Ru Ru Ru Ru Ru Ru Ru Ru Ru Ru Ru Ru Ru Ru Ru Ru Ru Ru Ru Ru Ru Ru Ru Ru Sb Mn Sb Mn Sb Mn Sb Mn Sb Mn Sb Mn Sb Mn Sb Mn Sb Mn Sb Mn Sb Mn Sb Mn Sb Mn Sb Mn Sb Mn Sb Mn", "substrate_atoms": 50, "positions_from_the_learned_potential_A": [[-8.1, 3.2, 7.0], [-9.45, 1.06, 7.66], [-9.45, 3.2, 9.18], [-10.8, 1.06, 9.95], [-8.1, 3.2, 11.54], [-9.44, 1.07, 12.33], [-9.43, 3.2, 13.92], [-10.84, 1.07, 14.53], [-8.1, 3.19, 16.23], [-9.76, 1.03, 16.81], [-5.4, 3.2, 7.0], [-6.75, 1.06, 7.66], [-6.75, 3.2, 9.18], [-8.1, 1.06, 9.95], [-5.4, 3.2, 11.54], [-6.75, 1.06, 12.32], [-6.76, 3.2, 13.92], [-8.11, 1.06, 14.68], [-5.22, 3.2, 16.16], [-6.42, 1.07, 16.77], [-2.7, 3.2, 7.0], [-4.05, 1.06, 7.66], [-4.05, 3.2, 9.18], [-5.4, 1.06, 9.95], [-2.7, 3.2, 11.54], [-4.04, 1.06, 12.26], [-4.03, 3.2, 13.81], [-5.33, 1.06, 14.5], [-2.75, 3.19, 16.24], [-4.0, 1.03, 17.54], [-13.49, 3.2, 7.0], [-1.35, 1.06, 7.66], [-1.35, 3.2, 9.18], [-2.7, 1.06, 9.95], [-0.0, 3.2, 11.54], [-1.35, 1.07, 12.36], [-1.36, 3.2, 13.92], [-2.73, 1.06, 14.66], [-13.43, 3.22, 16.14], [-1.34, 1.04, 16.85], [-10.8, 3.2, 7.0], [-12.14, 1.06, 7.66], [-12.15, 3.2, 9.18], [-0.0, 1.06, 9.95], [-10.8, 3.2, 11.54], [-12.16, 1.07, 12.25], [-12.13, 3.21, 13.8], [-13.46, 1.08, 14.62], [-10.95, 3.18, 16.2], [-12.36, 1.37, 17.7], [-6.2, 3.1, 28.84], [-4.36, 0.97, 28.6], [-2.51, 3.1, 28.35], [-6.79, 0.97, 27.1], [-4.33, 0.97, 25.86], [-2.48, 3.1, 25.61], [-7.39, 3.1, 25.36], [-4.92, 3.1, 24.12], [-2.45, 3.1, 22.87], [-7.36, 3.1, 22.62], [-5.51, 0.97, 22.37], [-3.05, 0.97, 21.13], [-7.33, 3.1, 19.88], [-5.48, 0.97, 19.64], [-3.64, 3.1, 19.39], [-7.92, 0.97, 18.14], [-12.95, 0.97, 28.84], [-11.1, 3.1, 28.6], [-9.26, 0.97, 28.35], [-0.05, 3.1, 27.1], [-11.07, 3.1, 25.86], [-9.23, 0.97, 25.61], [-0.64, 0.97, 25.36], [-11.67, 0.97, 24.12], [-9.2, 0.97, 22.87], [-0.61, 0.97, 22.62], [-12.26, 3.1, 22.37], [-9.8, 3.1, 21.13], [-0.58, 0.97, 19.88], [-12.23, 3.1, 19.64], [-10.39, 0.97, 19.39], [-1.17, 3.1, 18.14]], "relaxed_positions_A": [[-8.1, 3.2, 7.0], [-9.45, 1.06, 7.66], [-9.45, 3.2, 9.18], [-10.8, 1.06, 9.95], [-8.1, 3.2, 11.54], [-9.45, 1.07, 12.28], [-9.45, 3.2, 13.86], [-10.83, 1.07, 14.62], [-8.1, 3.2, 16.14], [-9.45, 1.08, 16.83], [-5.4, 3.2, 7.0], [-6.75, 1.06, 7.66], [-6.75, 3.2, 9.18], [-8.1, 1.06, 9.95], [-5.4, 3.2, 11.54], [-6.75, 1.07, 12.29], [-6.74, 3.2, 13.87], [-8.09, 1.07, 14.58], [-5.42, 3.2, 16.14], [-6.74, 1.07, 16.86], [-2.7, 3.2, 7.0], [-4.05, 1.06, 7.66], [-4.05, 3.2, 9.18], [-5.4, 1.06, 9.95], [-2.7, 3.2, 11.54], [-4.05, 1.07, 12.29], [-4.05, 3.2, 13.86], [-5.38, 1.07, 14.6], [-2.71, 3.2, 16.16], [-4.11, 1.05, 16.97], [-13.49, 3.2, 7.0], [-1.35, 1.06, 7.66], [-1.35, 3.2, 9.18], [-2.7, 1.06, 9.95], [-0.0, 3.2, 11.54], [-1.35, 1.07, 12.31], [-1.35, 3.2, 13.88], [-2.69, 1.06, 14.64], [-13.47, 3.2, 16.18], [-1.35, 1.06, 16.91], [-10.8, 3.2, 7.0], [-12.14, 1.06, 7.66], [-12.15, 3.2, 9.18], [-0.0, 1.06, 9.95], [-10.8, 3.2, 11.54], [-12.15, 1.07, 12.3], [-12.15, 3.2, 13.87], [-13.5, 1.06, 14.66], [-10.8, 3.2, 16.16], [-12.11, 1.06, 16.98], [-6.08, 3.15, 28.7], [-4.24, 1.02, 28.46], [-2.39, 3.15, 28.21], [-6.68, 1.02, 26.96], [-4.21, 1.02, 25.72], [-2.36, 3.15, 25.47], [-7.27, 3.15, 25.22], [-4.8, 3.15, 23.98], [-2.35, 3.15, 22.65], [-7.27, 3.16, 22.57], [-5.41, 1.02, 22.25], [-3.01, 1.01, 20.82], [-7.17, 3.08, 19.94], [-5.48, 0.99, 19.39], [-3.95, 3.16, 18.72], [-8.04, 0.92, 18.81], [-12.83, 1.02, 28.7], [-10.99, 3.15, 28.46], [-9.14, 1.02, 28.21], [0.07, 3.15, 26.96], [-10.96, 3.15, 25.72], [-9.11, 1.02, 25.47], [-0.52, 1.02, 25.22], [-11.55, 1.02, 23.98], [-9.09, 1.03, 22.72], [-0.53, 1.02, 22.39], [-12.2, 3.16, 22.25], [-9.79, 3.18, 20.95], [-0.45, 1.06, 19.57], [-12.17, 3.2, 18.65], [-10.58, 1.06, 19.27], [-1.38, 3.2, 18.35]], "largest_force_eV_per_A": 0.113}, "run_times": ["structure search with the learned potential PET-MAD and D3 (82 atoms): 136 s on 16 vCPUs (Intel Xeon).", "r²SCAN+rVV10 relaxation of a slab in our DFT code (82 atoms): 2,775 s on 16 vCPUs (AMD EPYC).", "r²SCAN+rVV10 single point of a slab in our DFT code, 2 runs (82 atoms): 1,217 to 3,414 s each on 60 vCPUs (AMD EPYC).", "r²SCAN+rVV10 relaxation of a slab in our DFT code, 5 runs (32 to 82 atoms): 117 to 1,997 s each on 16 vCPUs (AMD EPYC, Intel Xeon).", "r²SCAN+rVV10 single point of a slab in our DFT code, 3 runs (32 to 50 atoms): 71 to 141 s each on 16 vCPUs (AMD EPYC, Intel Xeon)."]}